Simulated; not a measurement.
{"formula": "Sc5TiAu6", "space_group": "Immm", "property": "magnetic ordering temperature, exchange couplings and magnons", "method": {"name": "r²SCAN linear response, with a classical Monte Carlo", "program": "The DFT code and UppASD 6.0.2"}, "notes": ["These values belong to the calculated collinear order, which may well not be the real one, and another order would have others.", "The spins are turned slightly, with all the electrons free to relax, and the energy is mapped on E = −Σ J e·e over pairs of unit vectors, so a positive J favours parallel spins.", "The model leaves out anisotropy, which can hold a collinear order against a small gain.", "The Curie–Weiss temperature is much rougher than an ordering temperature, and can have the wrong sign where couplings compete.", "A coupling's neighbours are the number of such pairs that an atom of its first site has, on average.", "An element's sites are numbered as they come in the structure.", "The values leave out spin–orbit coupling.", "The remaining notes are on the crystal's structure and ground state.", "r²SCAN can give a metal moments that are too large, or that the real one lacks, and can choose the wrong order."], "caution": "Some of these results are doubtful; see the notes after them.", "structure": {"cell": {"a": 4.737, "b": 6.864, "c": 14.072}, "sites": [["Sc", "2a", 0, 0, 0], ["Sc", "4i", 0, 0, 0.3477], ["Sc", "4j", 0.5, 0, 0.1728], ["Ti", "2d", 0.5, 0, 0.5], ["Au", "4h", 0, 0.2761, 0.5], ["Au", "8l", 0, 0.2387, 0.1704]], "relaxed_in": "r²SCAN", "starting_structure": "a calculated one from the Alexandria database"}, "values": {"curie_temperature_K": null, "mean_field_temperature_K": null, "curie_weiss_temperature_K": 46, "model_keeps_the_order": false, "magnon_bandwidth_meV": null, "mean_spins_with_what_they_induce_μB": {"Ti": 2.29}, "chief_couplings": [{"pair": "Ti–Ti", "distance_Å": 4.74, "neighbours": 2, "J_meV": 3.72}, {"pair": "Ti–Ti", "distance_Å": 6.86, "neighbours": 2, "J_meV": 2.71}, {"pair": "Ti–Ti", "distance_Å": 8.18, "neighbours": 8, "J_meV": 0.25}, {"pair": "Ti–Ti", "distance_Å": 9.47, "neighbours": 2, "J_meV": -0.56}, {"pair": "Ti–Ti", "distance_Å": 10.57, "neighbours": 8, "J_meV": -0.09}, {"pair": "Ti–Ti", "distance_Å": 13.73, "neighbours": 2, "J_meV": 0.53}]}, "ground_state": {"method": "r²SCAN", "program": "dft", "energy_above_hull_meV_per_atom": 37, "magnetic_order": "ferromagnetic", "kind_of_order_is_decided_in_this_method": false}, "notes_on_the_results": {"notes": ["In this calculation it is a metal. The moments on Sc1 (0.10 μB) and Sc2 (0.18 μB) count as induced, and not as spins. Induced moments are by Hirshfeld's partitioning.", "All of one atom's couplings add up to: Ti +11.9 meV. The model fades them out between 12 and 24 Å, and each sum is of the faded ones, though the chief couplings are given whole.", "Cooled in UppASD, the model ends in a spiral with a period of about 23 Å, 0.24 meV per spin below this order. That gain is 3.9% of the cooled state's energy. In that state the Ti–Ti pairs at 8.18 Å that are parallel in this order have a mean cosine of −0.38, and the Ti–Ti pairs at 14.20 Å that are parallel in this order have a mean cosine of −0.38.", "In a classical Monte Carlo (UppASD) the cooled state orders at 21 K, against 48 K in mean field. Since that state isn't the collinear order that was calculated, neither of its temperatures is given as a value. Couplings from small turns may not hold so far from the calculated order, so they suggest only that turning some spins would lower it.", "The response is on a k-mesh of 384 points, with a smearing of 0.1 eV.", "A metal's distant couplings converge slowly. In our test on 142 metals of up to 16 atoms, by the force theorem, a k-mesh 1.5 times as fine, with the couplings faded out by 36 Å, changed the mean-field temperature by a median 1%. It changed those stiffnesses and magnon speeds that we would give as values by a median 3%, and one in ten by over 14%, and it reversed the order's stability against small turns in 9 of the metals.", "The remaining notes are on the crystal's structure and ground state.", "The magnetic order is undecided, since the lowest states are too close to rank with confidence."]}, "run_times": {"this_property": ["r²SCAN single point (12 atoms, 64 k-points, spin-polarised, light settings): 30 s on 4 vCPUs (Intel Xeon).", "r²SCAN single point with exchange couplings (12 atoms, 384 k-points, spin-polarised): 4.0 min on 16 vCPUs (Intel Xeon).", "UppASD, classical Heisenberg Monte Carlo temperature scan with the model's ground state (1 spin and 121 couplings per cell, supercells of some thousands of spins): 11 min on 2 vCPUs (AMD EPYC).", "Together these used 87 vCPU-minutes."]}}